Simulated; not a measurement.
{"formula": "SrCaPdZn", "space_group": "R3m", "property": "one free layer's structure and bands, and the energy to peel it off the crystal", "method": {"name": "r²SCAN+rVV10", "program": "dft", "known_error": "In our tests its exfoliation energies lay within the wide scatter of measurements for three crystals and 35% under the one measurement for a fourth, and of gapless layers only graphene has been compared, whose work function it put 0.3 eV too low."}, "notes": ["The layer is polar, so its work functions are for its lower face and then its upper one, by the heights in its structure.", "The layer's values leave out spin–orbit coupling.", "The layer was relaxed with about 14 Å of vacuum between its images, keeping its symmetry, and wasn't tested for distortions or unstable vibrations. Its cell is converged to about 0.3% by its stress, with any steps made between relaxations in fixed cells.", "The space group and the ground state are the bulk crystal's, as are the sizes of the errors in the later notes, though their warnings about the method hold for the layer too."], "caution": "Some of these results are doubtful; see the notes after them.", "values": {"exfoliation_energy_meV_per_Å2": 46.1, "exfoliation_energy_meV_per_atom": 189, "exfoliation_energy_from_a_better_stacking_meV_per_Å2": 46.4, "layer_band_gap_eV": 0.0, "layer_states_at_fermi_level_per_eV_per_atom": 0.57, "layer_work_function_eV": [3.03, 2.88], "layer_step_in_vacuum_level_eV": 0.15, "layer_magnetic_order": "none", "layer_thickness_between_outermost_nuclei_Å": 3.76, "layer_strain_when_freed_percent": 0.7, "layer_spacing_in_the_crystal_Å": 7.44, "shortest_contact_between_layers_Å": 4.34}, "structure": {"free_layer": {"layer_group_in_its_standard_setting": "p3m1", "cell": {"a": 4.381, "b": 4.381, "gamma": 120.0}, "columns": ["element", "x", "y", "height_Å"], "atoms": [["Sr", 0.0, 0.0, -1.88], ["Ca", 0.0, 0.0, 1.88], ["Pd", 0.3333, 0.6667, 0.153], ["Zn", 0.6667, 0.3333, 0.141]], "relaxed_in": "r²SCAN+rVV10"}, "bulk_crystal": {"cell": {"a": 4.348, "c": 22.317}, "sites": [["Sr", "3a", 0, 0, 0], ["Ca", "3a", 0, 0, 0.1748], ["Pd", "3a", 0, 0, 0.4265], ["Zn", "3a", 0, 0, 0.7606]], "relaxed_in": "r²SCAN+rVV10", "starting_structure": "a calculated one from the Alexandria database"}}, "ground_state": {"method": "r²SCAN+rVV10", "program": "dft", "energy_above_hull_meV_per_atom": 32, "magnetic_order": "none"}, "notes_on_the_results": {"notes": ["Those differ slightly, which adds to the error of any difference between the runs, and can by itself fail a check.", "By an estimate from runs of rigid layers, the crystal would gain 0.3 meV/Å² by sliding its layers to another stacking.", "The shortest contact between the crystal's layers is Sr–Ca, which may be partly a chemical bond, unlike those in the van der Waals crystals of our tests."]}, "run_times": {"this_property": ["r²SCAN+rVV10 single point, 3 runs (4 atoms, 1,521 k-points): 51 to 53 s each on 4 vCPUs (AMD EPYC), summing to 2.6 min.", "r²SCAN+rVV10 single point (4 atoms, 1,521 k-points): 29 s on 16 vCPUs (AMD EPYC).", "r²SCAN+rVV10 single point, 4 runs (4 atoms, 169 k-points, cell with vacuum): from 20 s to 84 s (spin-polarised) on 4 vCPUs (AMD EPYC), summing to 3.4 min.", "r²SCAN+rVV10 relaxation in a fixed cell, 3 runs (4 atoms, 169 k-points, cell with vacuum): from 36 s (3 steps) to 84 s (5 steps) on 4 vCPUs (AMD EPYC), summing to 2.9 min.", "r²SCAN+rVV10 single point with band energies (4 atoms, 169 k-points, bands at 111 k-points, cell with vacuum): 15 s on 16 vCPUs (AMD EPYC).", "Together these used 47 vCPU-minutes."]}}